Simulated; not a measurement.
{"formula": "CoTi(PO4)2", "space_group": "P-1", "property": "relaxed structure and formation energy", "method": {"name": "r²SCAN+U (U = 2.3 eV on Co and 1.4 eV on Ti)", "program": "dft", "known_error": "On oxides and halides with a U in our tests, it missed measured formation enthalpies by 0.03 eV per atom and volumes by 1% on average. Its competing phases and elements may have used any of our builds. Put on one zero, their energies agreed within 0.13 meV per atom in nine of ten, but about one magnetic run in fifty ended in another state."}, "notes": ["A learned potential took the relaxation's first steps, and DFT finished it. No distortion of lower symmetry was looked for, except any that an order of spins or orbitals brings, so the crystal may be unstable against one.", "The hull is built from a list of measured and predicted phases of these elements, in the same method. Most of those were relaxed by a learned potential and then loosely by DFT, which in a few left the potential's cell as it was.", "The energies of the metals with a U, and of O₂, F₂ and Cl₂, each have a shift that is fitted to measured formation enthalpies.", "A label such as P1 counts that element's sites, in the structure's order.", "The formation energy is relative to Co's fitted energy, Ti's fitted energy, black P (measured enthalpies usually start from red P or else from white P, which lies higher) and O₂'s fitted energy.", "Its gap is called direct or indirect in the zone of the magnetic cell, which is twice as large as the crystal's primitive cell and folds its bands.", "In our tests on oxides, the gap in r²SCAN with a U missed measured ones by 0.5 eV on average, and was about as often too wide as too narrow.", "r²SCAN+U can choose the wrong magnetic order, or give one to a crystal that really has none.", "With a U, an order of the d orbitals can distort a crystal far more than it really does."], "caution": "Some of these results are doubtful; see the notes after them.", "structure": {"cell": {"a": 4.857, "b": 5.846, "c": 9.832, "alpha": 90.08, "beta": 90.81, "gamma": 90.38}, "sites": [["Co", "2i", 0.0504, 0.2489, 0.2732], ["Ti", "2i", 0.4535, 0.2497, 0.7739], ["P", "2i", 0.1275, 0.7496, 0.4057], ["P", "2i", 0.4243, 0.7503, 0.9061], ["O", "2i", 0.1622, 0.7469, 0.5564], ["O", "2i", 0.1769, 0.2474, 0.6373], ["O", "2i", 0.2689, 0.2453, 0.1063], ["O", "2i", 0.2782, 0.5499, 0.3312], ["O", "2i", 0.2798, 0.9581, 0.8352], ["O", "2i", 0.2833, 0.9498, 0.3333], ["O", "2i", 0.2841, 0.5423, 0.8315], ["O", "2i", 0.3471, 0.7465, 0.0578]], "relaxed_in": "r²SCAN+U (U = 2.3 eV on Co and 1.4 eV on Ti)", "before_relaxation": {"source": "a calculated one from the Materials Project", "space_group": "P2_1/m", "cell": {"a": 4.934, "b": 5.972, "c": 9.976, "beta": 90.72}, "sites": [["Co", "2e", 0.0354, 0.25, 0.2725], ["Ti", "2e", 0.4726, 0.25, 0.7756], ["P", "2e", 0.5589, 0.25, 0.0984], ["P", "2e", 0.8955, 0.25, 0.6001], ["O", "2e", 0.1992, 0.25, 0.6406], ["O", "2e", 0.2542, 0.25, 0.108], ["O", "2e", 0.6426, 0.25, 0.948], ["O", "2e", 0.8572, 0.25, 0.4507], ["O", "4f", 0.2563, 0.5533, 0.326], ["O", "4f", 0.3011, 0.5448, 0.8291]]}}, "values": {"formation_energy_eV_per_atom": -2.52, "energy_above_hull_meV_per_atom": 34, "band_gap_eV": 2.65, "gap_is_direct": false, "least_direct_gap_eV": 2.66, "density_g_per_cm3": 3.53, "volume_Å3_per_atom": 11.63, "magnetic_order": "antiferromagnetic", "kind_of_order_is_decided_in_this_method": true, "net_moment_μB_per_formula_unit": 0.0, "dimensions_of_bonding": 3, "is_polar": false, "nearest_neighbours_Å": {"P–O": 1.49, "Ti–O": 1.89, "Co–O": 1.97}, "neighbours": {"Co": "6 O at 1.97 to 2.27 Å [CoO₆ octahedron, uneven bonds, angles 65 to 109°]", "Ti": "6 O at 1.89 to 2.04 Å", "P1 and P2": "4 O at 1.49 to 1.57 Å", "O1 and O3": "1 P at 1.49 to 1.50 Å and 1 Co at 1.97 to 1.98 Å (P–O–Co 128 to 142°)", "O2 and O8": "1 P at 1.53 to 1.54 Å and 1 Ti at 1.89 to 1.91 Å (P–O–Ti 135 to 151°)", "O4, O5, O6 and O7": "1 P at 1.57 Å, 1 Ti at 1.99 to 2.04 Å and 1 Co at 2.14 to 2.27 Å"}, "shortest_distances_of_other_pairs_Å": {"Co–Ti": 3.82}, "lowest_mixture_of_other_formulas": [{"formula": "CoTi4(PO4)6", "space_group": "R-3", "share_of_atoms": 0.729, "formation_energy_eV_per_atom": -2.745, "structure_is_from": "the Materials Project"}, {"formula": "Co3(PO4)2", "space_group": "P2_1/c", "share_of_atoms": 0.271, "formation_energy_eV_per_atom": -2.041, "structure_is_from": "the Materials Project"}], "energy_above_that_mixture_meV_per_atom": 34}, "notes_on_the_results": {"notes": ["The crystal's structure is within 0.1 Å of space group P2_1/m.", "The crystal's relaxation began in space group P2_1/m with 24 atoms in the primitive cell, and didn't keep that symmetry.", "Through its 6 O, Co shares an edge with 1 P, and corners with 4 Ti and 4 P. Through its 6 O, Ti shares an edge with 1 P, and corners with 4 Co and 4 P. Through its 4 O, P1 shares an edge with 1 Ti, and corners with 3 Co and 1 Ti. Through its 4 O, P2 shares an edge with 1 Co, and corners with 1 Co and 3 Ti.", "No other structure of this formula was found to lie lower.", "Occupations of the d shells' natural orbitals, out of 1 for each spin, with U = 2.3 eV on Co and 1.4 eV on Ti: Co, majority 1.00 × 3, 0.99 × 2 and minority 0.99 × 2, 0.12, 0.07, 0.04; Ti, 0.27, 0.26, 0.18, 0.16 × 2 in both spins.", "The electrons with a U may settle in several states, and this is the lowest that a search found in this cell. The orbitals with a U have less symmetry than the starting structure, and the atoms were free to follow."]}, "run_times": {"relaxation_and_ground_state": ["The learned potential PET-OMat, first guess at the structure, which DFT may not use (24 atoms): 12 s on 4 vCPUs (AMD EPYC).", "r²SCAN+U single point, 3 runs (24 atoms): from 13 s (32 k-points, light settings) to 41 s (36 k-points, spin-polarised) on 4 vCPUs (AMD EPYC), summing to 83 s.", "r²SCAN+U single point, 26 runs (spin-polarised): from 11 s (24 atoms, 32 k-points, light settings) to 80 s (48 atoms, 72 k-points) on 16 vCPUs, summing to 10 min.", "r²SCAN+U search for the lowest filling of the orbitals, 2 runs (24 atoms, 12 k-points, spin-polarised, light settings): 4.4 to 8.3 min each on 4 vCPUs (AMD EPYC).", "r²SCAN+U search for the lowest filling of the orbitals (48 atoms, 8 k-points, spin-polarised, light settings): 42 s on 16 vCPUs (AMD EPYC).", "r²SCAN+U relaxation, 4 runs (24 atoms, spin-polarised): from 17 s (32 k-points, 3 steps) to 47 s (144 k-points, 2 steps) on 16 vCPUs (AMD EPYC), summing to 2.1 min.", "r²SCAN+U single point with band energies, 2 runs (48 atoms, 72 k-points, spin-polarised): 79 s (bands at 59 k-points) and 1.8 min (bands at 89 k-points) on 16 vCPUs (AMD EPYC).", "Together these used 5.3 vCPU-hours."]}}